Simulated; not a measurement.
{"formula": "C16H22N8NiO10", "space_group": "P-1", "property": "magnetic ground state among collinear orders", "method": {"name": "r²SCAN+rVV10", "program": "dft", "known_error": "On insulators without a U in our tests, it told rightly whether a magnet has a net moment or is an antiferromagnet in 124 of 135, missed measured ordered moments by 0.4 μB on average, and gave an order to 9 of 22 that really have none. Its competing phases and elements may have used any of our builds. Put on one zero, their energies agreed within 0.13 meV per atom in nine of ten, but about one magnetic run in fifty ended in another state."}, "notes": ["The moments are spins alone, and a site's is that within a sphere whose radius is about 0.4 of its atom's shortest bond.", "A label such as N1 counts that element's sites, in the structure's order.", "Without a U, the gap in r²SCAN+rVV10 of a compound with moments on an open d shell can be several times too narrow."], "caution": "Some of these results are doubtful; see the notes after them.", "values": {"magnetic_order": "ferromagnetic", "kind_of_order_is_decided_in_this_method": false, "net_moment_μB_per_formula_unit": 2.0, "magnetisation_T": 0.045, "site_moments_μB": {"Ni": 1.68, "N1": 0.03}, "list_of_orders": [{"order": "spins opposed in half of the Ni–Ni pairs at 7.38 Å and all at 10.66 Å", "energy_meV_per_magnetic_atom": -0.1}, {"order": "spins opposed in half of the Ni–Ni pairs at 7.38 Å and none at 10.66 Å", "energy_meV_per_magnetic_atom": -0.1}, {"order": "spins opposed in all of the Ni–Ni pairs at 7.38 Å and none at 10.66 Å", "energy_meV_per_magnetic_atom": -0.1}, {"order": "spins opposed in all of the Ni–Ni pairs at 7.38 Å and all at 10.66 Å", "energy_meV_per_magnetic_atom": -0.1}, {"order": "parallel spins", "energy_meV_per_magnetic_atom": 0}]}, "structure": {"cell": {"a": 7.38, "b": 7.385, "c": 10.656, "alpha": 95.58, "beta": 95.19, "gamma": 116.16}, "sites": [["Ni", "1a", 0, 0, 0], ["C", "2i", 0.019, 0.7193, 0.4006], ["C", "2i", 0.1021, 0.8475, 0.7531], ["C", "2i", 0.1098, 0.684, 0.2991], ["C", "2i", 0.1231, 0.7601, 0.5236], ["C", "2i", 0.3017, 0.6891, 0.3195], ["C", "2i", 0.3127, 0.7618, 0.5468], ["C", "2i", 0.3998, 0.6563, 0.2085], ["C", "2i", 0.4009, 0.7258, 0.4439], ["O", "2i", 0.1756, 0.2744, 0.9463], ["O", "2i", 0.2516, 0.9541, 0.0301], ["O", "2i", 0.3039, 0.6326, 0.0977], ["O", "2i", 0.4195, 0.7117, 0.8614], ["O", "2i", 0.4307, 0.346, 0.7709], ["N", "2i", 0.0382, 0.1304, 0.1881], ["N", "2i", 0.0316, 0.7989, 0.6279], ["N", "2i", 0.1562, 0.2096, 0.3895], ["N", "2i", 0.1961, 0.1671, 0.2791], ["H", "2i", 0.0306, 0.6537, 0.2029], ["H", "2i", 0.1298, 0.2848, 0.6158], ["H", "2i", 0.2267, 0.3996, 0.0084], ["H", "2i", 0.2442, 0.8583, 0.7982], ["H", "2i", 0.2426, 0.8332, 0.065], ["H", "2i", 0.278, 0.2943, 0.8884], ["H", "2i", 0.369, 0.0747, 0.0817], ["H", "2i", 0.3916, 0.7904, 0.6429], ["H", "2i", 0.3816, 0.6774, 0.9447], ["H", "2i", 0.4388, 0.5984, 0.8211], ["H", "2i", 0.4516, 0.2729, 0.5398]], "relaxed_in": "r²SCAN+rVV10", "starting_structure": "a measured one from the Crystallography Open Database"}, "ground_state": {"method": "r²SCAN+rVV10", "program": "dft", "energy_above_hull_meV_per_atom": 211}, "notes_on_the_results": {"notes": ["By their coarse meshes of k-points, the list's energies can be several meV off.", "The magnetic order is undecided, since the lowest states are too close to rank with confidence. One of them has opposed spins and no net moment, and the values are for another. The spins lie 7.4 Å or more apart and hardly couple, so they would be paramagnetic at all but the lowest temperatures.", "No state is clearly lower than this one, of those found from nine collinear starts. The list's distances and energies, per Ni, are from rougher runs with fewer k-points, on the structure relaxed from parallel spins. With the full k-points, and relaxed only where that promised a gain, the best other state lies 0.1 meV per Ni lower. That is so slight that parallel spins are shown by convention. The list leaves out further states, from 0.0 up.", "Removing the spin costs 2.1 eV with no atom moved, so that wasn't relaxed."]}}